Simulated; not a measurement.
{"formula": "Na3ScNp2Se6", "space_group": "C2/m", "property": "effective masses", "method": {"name": "r²SCAN+rVV10 without spin–orbit coupling or phonons, as the bare bands' conductivity masses, averaged over each edge's carriers at 300 K", "program": "The DFT code and BoltzTraP2 26.3.1", "known_error": "We have no test on magnets or on f bands, whose masses depend strongly on the functional."}, "notes": ["A carrier's mass is the harmonic mean over directions.", "The distance to the next band is the least at one k-point, among the states within 0.1 eV of the edge.", "A density-of-states mass is that of one band with both spins which would hold as many carriers.", "The moments are held in their order, which a real crystal may have lost at 300 K. Another order, even of nearly the same energy, can halve or double a heavy mass.", "In reality an actinide's 5f bands are much changed by spin–orbit coupling and by correlation, which are left out, so the figures for any edge that is made of them are only a rough guide.", "Coordinates of k are in the reciprocal axes of the conventional cell.", "The remaining notes are on the crystal's structure and ground state.", "A partly filled 5f shell has several states in r²SCAN, and a calculation can end in one that is up to 0.1 eV per atom above the lowest, with another gap and another ranking of the magnetic orders.", "The ground state's moments on neptunium are the spins alone, without the orbital moments that spin–orbit coupling brings. The real moments on neptunium, and their order, may be quite different, or they may vanish.", "r²SCAN puts the filled 5f levels of neptunium too high and the empty ones too low, so the real gap may be much wider than r²SCAN's.", "With spin–orbit coupling a gap in r²SCAN+rVV10 is usually too narrow, so it needn't be nearer the real one than the gap without.", "r²SCAN+rVV10 can choose the wrong magnetic order, or give one to a crystal that really has none."], "caution": "Some of these results are doubtful; see the notes after them.", "structure": {"cell": {"a": 7.164, "b": 12.412, "c": 7.237, "beta": 109.36}, "sites": [["Na", "2a", 0, 0, 0], ["Na", "4g", 0, 0.3307, 0], ["Sc", "2d", 0, 0.5, 0.5], ["Np", "4h", 0, 0.1663, 0.5], ["Se", "4i", 0.2627, 0, 0.731], ["Se", "8j", 0.2351, 0.3423, 0.7323]], "relaxed_in": "r²SCAN+rVV10", "starting_structure": "a calculated one from the Alexandria database"}, "values": {"electron_mass_mₑ": 0.43, "electron_masses_by_direction_mₑ": {"along b": 0.33, "at 2° from a": 0.37, "at 2° from the normal to the ab plane": 0.83}, "electron_density_of_states_mass_mₑ": 0.66, "effective_density_of_conduction_states_at_300_K_per_cm3": 1.3e+19, "conduction_bottom_at": "zone-boundary point k = (0, 1, 0)", "distance_to_the_next_conduction_band_of_its_spin_eV": 0.37, "distance_to_the_conduction_bottom_of_the_other_spin_eV": 0.33, "hole_mass_mₑ": 0.86, "hole_masses_by_direction_mₑ": {"along b": 0.57, "along a": 0.61, "normal to the ab plane": 12}, "hole_density_of_states_mass_mₑ": 1.2, "effective_density_of_valence_states_at_300_K_per_cm3": 3.1e+19, "valence_top_at": "Γ", "distance_to_the_next_valence_band_of_its_spin_eV": 0.0, "distance_to_the_valence_top_of_the_other_spin_eV": 1.65}, "ground_state": {"method": "r²SCAN+rVV10", "program": "dft", "energy_above_hull_meV_per_atom": 14, "magnetic_order": "ferromagnetic"}, "notes_on_the_results": {"notes": ["The gap of these bands, 0.50 eV, is well under HSE06's, 1.35, so their edges may be other states than the real ones, or have other shapes.", "The remaining notes are on the crystal's structure and ground state.", "The gap depends on the magnetic order: on the k-points of the final runs in r²SCAN+rVV10, an order with opposed spins at +1.6 meV per Np has a gap about 0.4 eV wider than the given order's."]}, "run_times": {"this_property": ["r²SCAN+rVV10 single point with band energies, 6 runs (12 atoms, 180 k-points, spin-polarised): from 81 s (bands at 289 k-points) to 2.7 min (bands at 320 k-points) on 16 vCPUs (Intel Xeon), summing to 13 min.", "BoltzTraP2, band interpolation and Boltzmann transport (12 atoms, 7 bands, 707 irreducible k-points): 25 s on 4 vCPUs (AMD EPYC).", "Together these used 3.5 vCPU-hours."]}}